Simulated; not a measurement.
{"formula": "MgGeBr4", "space_group": "C2/m", "property": "band gap", "method": {"name": "HSE06, without phonons or spin–orbit coupling, but for the values that name the coupling", "program": "dft", "known_error": "In our tests on 31 oxides and halides of Zn, Cd, Ga, In, Ge, Sn or Sb, HSE06's gap was nearly always narrower than the measured one, by 0.55 eV on average."}, "notes": ["Coordinates of k are in the reciprocal axes of the conventional cell."], "values": {"band_gap_eV": 3.33, "gap_type": "indirect", "valence_top_at": "zone-boundary point k = (0, 0, 0.5)", "conduction_bottom_at": "zone-boundary point k = (1, 0, 0)", "least_direct_gap_eV": 3.56, "least_direct_gap_at": "zone-boundary point k = (0, 0, 0.5)", "band_gap_with_spin_orbit_eV": 3.29}, "structure": {"cell": {"a": 14.239, "b": 3.901, "c": 6.854, "beta": 118.25}, "sites": [["Mg", "2a", 0, 0, 0], ["Ge", "2d", 0, 0.5, 0.5], ["Br", "4i", 0.1246, 0, 0.8053], ["Br", "4i", 0.3789, 0, 0.7249]], "relaxed_in": "r²SCAN+rVV10", "starting_structure": "a calculated one from the Alexandria database"}, "ground_state": {"method": "r²SCAN+rVV10", "program": "dft", "energy_above_hull_meV_per_atom": 14, "band_gap_eV": 2.82, "magnetic_order": "none"}, "notes_on_the_results": {"notes": ["The gap with spin–orbit coupling is HSE06's, less the 0.04 eV that the coupling takes from the gap in r²SCAN on this structure."]}, "run_times": {"this_property": ["HSE06 single point with band energies (6 atoms, 72 k-points, bands at 5 k-points): 8 s on 16 vCPUs (AMD EPYC).", "r²SCAN single point, 2 runs (6 atoms): 6 s (60 k-points) and 13 s (240 k-points) on 4 vCPUs (Intel Xeon).", "r²SCAN single point with band energies, 2 runs (6 atoms, 60 k-points): 7 s (bands at 21 k-points) and 15 s (bands at 126 k-points) on 4 vCPUs (Intel Xeon).", "r²SCAN+SOC single point with band energies (6 atoms, 60 k-points, with a search for the band edges over many further k-points): 5 s on 16 vCPUs (AMD EPYC).", "Together these used 6.2 vCPU-minutes.", "Of these, the runs added for a study of the band edges with spin–orbit coupling (methods run: r²SCAN, r²SCAN+SOC) used 4.1 vCPU-minutes.", "A calculation may also rest on runs that weren't added for it."]}}